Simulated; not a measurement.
{"material": "a (001) superlattice of rock-salt MgO and BeO, with 5 and 1 planes of cations in turn, stress-free", "wanted": "its energy against competing phases", "series": ["a (001) superlattice of rock-salt MgO and BeO, stress-free: the number of planes of each changes", "a (hkl) superlattice of rock-salt MgO and BeO, with 5 and 1 planes of cations in turn, stress-free: the layers' plane changes"], "method": "Plane-wave PAW DFT in VASP 6.6.1 (a patched build, r10), at 0 K and without spin, in a neutral periodic cell, Mg₁₀Be₂O₁₂. It has a cutoff of 600 eV, mostly the GW potentials, a correction for Pulay stress, and 9 k-points, moved a quarter of a step off Γ. The learned potential PET-MAD searched for distortions from 34 shaken starts, and PBEsol relaxed its lowest minimum. Each functional relaxed the atoms and the lattice itself, and went on downhill wherever a vibration at Γ was unstable, alone or with a strain, whose stiffness was taken from the learned potential. So only distortions with this cell's period were tried. PBEsol then relaxed the cell again from the lowest minimum of at least eight more searches, each four times as long as the first and from another seed. None ended in another form of this phase that was clearly lower. Lower forms may remain. Each other phase has its own search and relaxations, in a cell and on a k-mesh of its own. The wurtzite cell had no test of its vibrations in DFT. HSE06's energies are for the r²SCAN+rVV10 structures, as PBEsol's on a fine k-mesh plus the hybrid's change from it on a coarse one.", "definitions": "A formula unit is that of the undoped host, MgO, with its share of any added or missing atoms. Energies have no zero-point or thermal part, and no surfaces. A cell's framework is the bonds of the cations on Mg's sites, up to 1.3 times each one's mean length. The cell counts as its phase while it keeps most of the ideal framework's bonds, gains few others, and keeps roughly its shape, so it may be tilted, distorted, or rebuilt around a dopant. Coordinations are Hoppe's effective ones. Wurtzite includes its flattened form, in which each atom has five bonds. Other compounds of these elements, which weren't tried, may lie lower.", "known_errors": ["Against measurements, where the first method is judged by marks that were set beforehand.", "Whether (Be,Mg)O films grow as rock salt or as wurtzite, in r²SCAN+rVV10, PBEsol, the LDA and HSE06: it's right in 2, 2, 2 and 2 of 2 (mark 100%). That passes.", "No superlattice has a check against measurements.", "No energy of splitting has a check against measurements.", "In four cases, finer k-meshes moved these energies by up to 1.5 meV per formula unit (6% of that difference), and HSE06's by up to 4 meV (1% of that one).", "The learned potential slightly favours polar forms. Of the first 135 cells that were searched again from another seed, two ended lower, by 1 and 4 meV per formula unit. "], "a_formula_unit_could_split_into": {"rock-salt MgO": 0.833, "wurtzite BeO": 0.167}, "its energy over the compounds into which it could split, in meV per formula unit": {"r²SCAN+rVV10": 201.0, "PBEsol": 192.3, "LDA": 200.3, "HSE06": 197.7, "methods_agree_on_the_sign": "yes"}, "each_phase_in_r²SCAN+rVV10": {"rock-salt": {"space_group": "P2_1", "a_b_c_A": [4.202, 4.194, 4.095], "volume_per_formula_unit_A3": 18.04, "mean_bond_A_and_coordination": {"Mg": [2.088, 5.9], "Be": [1.592, 2.9]}, "framework's_bonds": {"ideal": 72, "lost": 6, "new": 0}, "largest_shift_from_an_ideal_site_A": 0.62, "HSE06_gap_eV": 6.41}, "rock-salt MgO": {"space_group": "Fm-3m", "a_b_c_A": [4.187, 4.187, 4.187], "volume_per_formula_unit_A3": 18.35, "mean_bond_A_and_coordination": {"Mg": [2.093, 6.0]}, "framework's_bonds": {"ideal": 48, "lost": 0, "new": 0}, "largest_shift_from_an_ideal_site_A": 0.0, "HSE06_gap_eV": 6.66}, "wurtzite BeO": {"space_group": "P6_3mc", "a_b_c_A": [2.691, 2.691, 4.37], "volume_per_formula_unit_A3": 13.7, "mean_bond_A_and_coordination": {"Be": [1.645, 4.0]}, "framework's_bonds": {"ideal": 16, "lost": 0, "new": 0}, "largest_shift_from_an_ideal_site_A": 0.03, "HSE06_gap_eV": 9.6}}, "run_times": ["a search with the learned potential PET-MAD, 3 runs (8 to 24 atoms): 26 to 93 s each on 16 vCPUs (AMD EPYC).", "PBEsol relaxation in VASP, 9 runs (8 to 24 atoms): 9 to 410 s each on 16 vCPUs (AMD EPYC, Intel Xeon).", "PBEsol forces on displaced atoms in VASP, 5 runs (16 to 24 atoms): 86 to 742 s each on 16 vCPUs (AMD EPYC, Intel Xeon).", "r²SCAN+rVV10 relaxation in VASP, 3 runs (8 to 24 atoms): 57 to 1,060 s each on 16 vCPUs (AMD EPYC, Intel Xeon).", "PBEsol permittivity and Born charges by perturbation theory in VASP, 3 runs (16 to 24 atoms): 111 to 233 s each on 16 vCPUs (AMD EPYC, Intel Xeon).", "r²SCAN+rVV10 forces on displaced atoms in VASP, 7 runs (16 to 24 atoms): 228 to 681 s each on 16 vCPUs (AMD EPYC, Intel Xeon).", "r²SCAN+rVV10 relaxation under constant forces in VASP (24 atoms): 286 s on 16 vCPUs (AMD EPYC).", "PBEsol relaxation under constant forces in VASP (24 atoms): 107 s on 16 vCPUs (AMD EPYC).", "LDA relaxation in VASP, 3 runs (8 to 24 atoms): 5 to 403 s each on 16 vCPUs (AMD EPYC, Intel Xeon).", "LDA forces on displaced atoms in VASP, 6 runs (16 to 24 atoms): 42 to 361 s each on 16 vCPUs (AMD EPYC).", "LDA permittivity and Born charges by perturbation theory in VASP (24 atoms): 200 s on 16 vCPUs (AMD EPYC).", "LDA relaxation under constant forces in VASP (24 atoms): 95 s on 16 vCPUs (AMD EPYC).", "a search with the learned potential PET-MAD, 8 runs (24 atoms): 89 to 137 s each on 32 vCPUs (AMD EPYC, Intel Xeon).", "r²SCAN+rVV10 levels on a fine mesh in VASP (24 atoms): 218 s on 16 vCPUs (AMD EPYC).", "PBEsol levels on a fine mesh in VASP, 4 runs (8 to 24 atoms): 25 to 149 s each on 16 vCPUs (AMD EPYC, Intel Xeon).", "LDA levels on a fine mesh in VASP (24 atoms): 119 s on 16 vCPUs (AMD EPYC).", "HSE06 single point in VASP, 3 runs (8 to 24 atoms): 30 to 148 s each on 32 vCPUs (AMD EPYC).", "dielectric-dependent hybrid single point in VASP (24 atoms): 111 s on 32 vCPUs (Intel Xeon).", "r²SCAN+rVV10 permittivity and Born charges in finite fields in VASP (24 atoms): 486 s on 32 vCPUs (AMD EPYC)."]}